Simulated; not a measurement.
{"formula": "NiCu5", "space_group": "Cmmm", "property": "relaxed structure and formation energy", "method": {"name": "r²SCAN", "program": "dft", "known_error": "On alloys and other crystals with few anions or none in our tests, it missed measured formation enthalpies by 0.05 eV per atom and volumes by 1.5% on average. Its competing phases and elements may have used any of our builds. Put on one zero, their energies agreed within 0.13 meV per atom in nine of ten, but about one magnetic run in fifty ended in another state."}, "notes": ["A learned potential took the relaxation's first steps, and DFT finished it. No distortion of lower symmetry was looked for, except any that an order of spins or orbitals brings, so the crystal may be unstable against one.", "The hull is built from a list of measured and predicted phases of these elements, in the same method. Most of those were relaxed by a learned potential and then loosely by DFT, which in a few left the potential's cell as it was.", "In our tests the cohesive energies of 22 transition metals missed by 0.4 eV per atom on average, and a compound carries its elements' errors in proportion.", "The states at the Fermi level are averaged over about 0.1 eV.", "A label such as Cu1 counts that element's sites, in the structure's order.", "The formation energy is relative to ferromagnetic fcc Ni and fcc Cu.", "Our list of phases has no other structure of this formula, so none was compared."], "structure": {"cell": {"a": 3.58, "b": 10.587, "c": 3.554}, "sites": [["Ni", "2a", 0, 0, 0], ["Cu", "2c", 0.5, 0, 0.5], ["Cu", "4i", 0, 0.3343, 0], ["Cu", "4j", 0, 0.1653, 0.5]], "relaxed_in": "r²SCAN", "before_relaxation": {"source": "a calculated one from the Alexandria database", "space_group": "Cmmm", "cell": {"a": 3.614, "b": 10.694, "c": 3.636}, "sites": [["Ni", "2a", 0, 0, 0], ["Cu", "2c", 0.5, 0, 0.5], ["Cu", "4i", 0, 0.3343, 0], ["Cu", "4j", 0, 0.1653, 0.5]]}}, "values": {"formation_energy_eV_per_atom": 0.014, "energy_above_hull_meV_per_atom": 14, "cohesive_energy_eV_per_atom": 4.01, "band_gap_eV": 0.0, "states_at_fermi_level_per_eV_per_atom": 0.35, "unenhanced_sommerfeld_coefficient_mJ_per_K2_per_mol_of_atoms": 0.83, "density_g_per_cm3": 9.28, "volume_Å3_per_atom": 11.22, "magnetic_order": "none", "dimensions_of_bonding": 3, "is_polar": false, "nearest_neighbours_Å": {"Ni–Cu": 2.49, "Cu–Cu": 2.5}, "neighbours": {"Ni": "12 Cu (4 at 2.49, 4 at 2.51 and 4 at 2.52 Å) [cuboctahedron]", "Cu1": "8 Cu at 2.50 Å and 4 Ni at 2.52 Å [cuboctahedron]", "Cu2": "10 Cu (2 at 2.50, 6 at 2.52 and 2 at 2.53 Å) and 2 Ni at 2.51 Å [cuboctahedron]", "Cu3": "2 Ni at 2.49 Å and 10 Cu (2 at 2.50, 6 at 2.52 and 2 at 2.53 Å) [cuboctahedron]"}, "shortest_distances_of_other_pairs_Å": {"Ni–Ni": 3.55}, "lowest_mixture_of_other_formulas": [{"formula": "Cu", "share_of_atoms": 0.833}, {"formula": "Ni", "share_of_atoms": 0.167}], "energy_above_that_mixture_meV_per_atom": 14}, "notes_on_the_results": {"notes": ["The relaxed crystal is itself among the listed phases, one from Alexandria.", "No lower state came from starting with parallel or opposed spins."]}, "run_times": {"relaxation_and_ground_state": ["The learned potential PET-OMat, first guess at the structure, which DFT may not use (6 atoms): 12 s on 4 vCPUs (AMD EPYC).", "r²SCAN single point, 13 runs: from 6 s (6 atoms, 160 k-points, spin-polarised) to 3.1 min (12 atoms, 270 k-points, spin-polarised, light settings) on 4 vCPUs, summing to 6.6 min.", "r²SCAN relaxation, 2 runs (6 atoms): 23 s (1,344 k-points, 6 steps) and 24 s (576 k-points, 7 steps) on 4 vCPUs.", "r²SCAN single point with band energies (6 atoms, 648 k-points, bands at 532 k-points): 21 s on 4 vCPUs (Intel Xeon 6975P-C).", "Together these used 32 vCPU-minutes."]}}